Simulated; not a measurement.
{"step": "cyclo[C(C)CCHCHCH]* → CHCHCHC(C)C*", "face": "NiSi(111)", "about": "Part of a network of reactions for the thermal atomic layer deposition of NiSi on itself. The slab was cut from the crystal at rev-vdW-DF2's lattice (a = 5.156, b = 3.364, c = 5.600 Å), and is 8.2 Å thick, with its lowest 57% of atoms held and Ni and Si outermost. In rev-vdW-DF2 it had the lowest surface energy, by only 1 to 3%, of 39 endings of 9 low-index faces that aren't polar, each in its smallest cell, at chemical potentials midway between those of the film's equilibria with its two neighbouring solids. In rev-vdW-DF2's tests of this slab with Cl, CO and an adatom, a finer k-mesh than the energies' moved an energy of adsorption by up to 0.01 eV (0.8%), a wider cell (where the site was the same) by 0.009 eV (0.7%), and more held layers by 0.03 eV (2.3%), where the percentages are of those energies' mean size.", "method": "Plane-wave PAW DFT in our DFT code. rev-vdW-DF2 made the structures and vibrations, from starts that learned potentials proposed, and r²SCAN+rVV10, optB88-vdW and RPBE are single points on those structures. optB88-vdW is close kin to rev-vdW-DF2, so their agreement shows little, and RPBE has no dispersion, so it binds large fragments too weakly. A star marks what is adsorbed. Each fragment is alone in its cell on a clean face, where a film that grows is crowded and rough. Energies are electronic, with no zero-point energy unless they say so. The slab is Ni42Si48, with its lowest 51 atoms held, in a cell of 1.16 nm² by 25 Å, with a dipole correction. Its k-mesh is 2×2 shifted for structures and 3×3 shifted for energies, which are extrapolated from a Gaussian smearing of 0.2 eV. Each energy had a search for lower electronic states. rev-vdW-DF2's also tested for a magnet, and the other methods have spin only where it found one. Wavenumbers are with the slab held still, so by the reduced mass the stretch of a bond to one of its atoms is too low, by up to about half where that atom is much the lighter. Reactants and products are each at their lowest found, and apart, from runs that aren't among those timed here. Atoms count as bonded within 1.22 times the sum of their covalent radii plus 0.1 Å, and hollows of different stacking aren't told apart.", "search": "The learned potential PET-MAD began 18 scans and 40 guesses with the bonds half made, and refined the lowest, which it also tried at 24 other places. Another learned potential climbed from 32 copies of the lowest tops. DFT tried 1 of the lowest paths, and a lower one may exist. Moves between sites and conformers are taken to be faster than the step. One calculator jumped between all these structures, which is the likely cause of any warning on its trajectory's energy.", "known_errors": ["Against 15 barriers of small molecules on Ru, Rh, Ir and NiAl, derived from measurements (three are those of functionals that match molecular beams, one of them RPBE), the mean absolute error was 0.41 eV (46% of the mean size) in rev-vdW-DF2, 0.50 (55%) in r²SCAN+rVV10, 0.35 (39%) in optB88-vdW and 0.16 (18%) in RPBE. On average rev-vdW-DF2 put the 7 from the gas 0.56 eV (77%) too low, the 5 splittings on the surface 0.29 eV (31%) too low and the 3 recombinations 0.28 eV (22%) too high. In rev-vdW-DF2, 29 differences between them of over 0.2 eV (0.87 on average) were 58% off, and 86% had the right sign. So rev-vdW-DF2 missed our pass mark (0.2 eV and 25%, with differences under 50% off and 85% right in sign). RPBE met it. Trends between faces are barely tested. No measured case had a halogen, a precursor or a large ligand, or was on Mo or a silicide.", "A random 162 steps were searched again on PET-MAD alone, about three times as hard and from another seed. In rev-vdW-DF2 its top was over 0.1 eV lower (about 14% of a typical barrier) in 24, and that much higher in 11. Only 10 of the lower ones were converged saddles that lead to the products, and those were at most 0.5 eV lower.", "As a test of the program alone, VASP made r²SCAN+rVV10 single points on the same structures for 1099 steps of smaller fragments without spin. Its barriers differed from our DFT code's by a mean 0.004 eV (0.6% of their mean size), and by at most 0.03."], "outcome": "The top is a saddle that was converged on DFT's forces, with a negative curvature along its mode. DFT relaxations from its two sides gave the structures before and after it. Those could stop at 0.05 eV/Å, so either may be a shelf and no true minimum.", "top_above_the_reactants_eV": {"rev-vdW-DF2": 1.81, "r²SCAN+rVV10": 1.95, "optB88-vdW": 1.73, "RPBE": 1.88, "range": "0.22 eV, 12% of their mean size (0.22 eV without RPBE)"}, "reaction_energy_eV": {"rev-vdW-DF2": 1.12, "r²SCAN+rVV10": 1.19, "optB88-vdW": 1.0, "RPBE": 1.23, "range": "0.23 eV, 20% of their mean size (0.19 eV without RPBE)", "signs": "agree"}, "rates": {"about": "By transition-state theory, at kT/h over the highest in free energy of the top and the two sides, with no tunnelling, diffusion or count of equivalent paths. Where two fragments meet, a constant is per site, and is to be multiplied by both coverages. The adsorbate's atoms vibrate harmonically on a rigid slab, with imaginary modes and those under 50 cm⁻¹ raised to that, which understates the entropy of what is loosely bound.", "°C": [200, 300, 400], "forward": {"rev-vdW-DF2_zero_point_change_to_the_top_eV": -0.1, "rev-vdW-DF2_prefactor_over_the_top_at_300_°C_per_s": "9.6e+12", "log10_rate_constant_per_s": {"rev-vdW-DF2": [-5.3, -2.0, 0.3], "r²SCAN+rVV10": [-6.8, -3.3, -0.8], "optB88-vdW": [-4.5, -1.4, 0.8], "RPBE": [-6.0, -2.7, -0.3], "range": [2.3, 1.9, 1.6], "range_without_RPBE": [2.3, 1.9, 1.6]}}, "backward": {"rev-vdW-DF2_zero_point_change_to_the_top_eV": -0.03, "rev-vdW-DF2_prefactor_over_the_top_at_300_°C_per_s": "6.2e+12", "log10_rate_constant_per_s": {"rev-vdW-DF2": [5.7, 7.0, 7.9], "r²SCAN+rVV10": [5.0, 6.4, 7.4], "optB88-vdW": [5.3, 6.7, 7.6], "RPBE": [6.2, 7.4, 8.2], "range": [1.2, 1.0, 0.8], "range_without_RPBE": [0.7, 0.6, 0.5]}}}, "in_rev-vdW-DF2": {"apart": {"cyclo[C(C)CCHCHCH]*": "C to 1 Ni and 2 Si; C to 1 Ni; C to 1 Ni and 1 Si; C to 1 Si", "CHCHCHC(C)C*": "C to 1 Ni and 2 Si; C to 1 Ni and 1 Si; C to 1 Si (×2)"}, "along_the_path": {"before": {"eV_against_the_top_on_the_structures_mesh": -1.64, "parting_C3–C4_Å": 1.48, "bonded": "C to 1 Ni and 2 Si; C to 1 Si (×2); C to 1 Ni and 1 Si"}, "top": {"eV_against_the_top_on_the_structures_mesh": 0.0, "parting_C3–C4_Å": 2.22, "bonded": "C to 1 Ni and 2 Si; C to 1 Ni and 1 Si; C to 1 Si (×2)"}, "after": {"eV_against_the_top_on_the_structures_mesh": -0.59, "parting_C3–C4_Å": 2.86, "bonded": "C to 1 Ni and 2 Si (×2); C to 2 Si; C to 1 Si"}}, "at_the_top": {"bonds_to_the_slab_Å": {"C1–Si(s)": [1.86, 1.89], "C1–Ni(s)": [2.16], "C3–Ni(s)": [1.88], "C3–Si(s)": [1.88], "C4–Si(s)": [1.98], "C8–Si(s)": [2.01]}, "own_bonds_Å": {"C1–C2": 1.43, "C2–C3": 1.41, "C4–H5": 1.1, "C4–C6": 1.36, "C6–H7": 1.09, "C2–C8": 1.48, "C6–C8": 1.48, "C8–H9": 1.1}, "bader_charge_e": -3.17, "bader_charges_e": {"C1": -1.45, "C2": 0.0, "C3": -0.83, "C4": -0.55, "H5": 0.06, "C6": -0.01, "H7": 0.05, "C8": -0.49, "H9": 0.05}, "work_function_eV": {"clean": 4.92, "with_it": 4.47}, "d_band_centre_of_the_bonded_atoms_when_clean_eV": -2.1, "largest_move_of_a_slab_atom_Å": 0.38, "wavenumbers_cm-1": "338i 181 205 304 334 348 425 443 476 594 599 698 728 763 868 903 945 986 1056 1211 1226 1284 1306 1478 3016 3022 3058", "structure_Å": "C1 0.00 0.00 0.29; C2 -0.30 -1.15 1.07; C3 -1.55 -1.74 0.74; C4 -1.18 -3.59 1.92; H5 -1.83 -4.25 2.51; C6 0.00 -3.13 2.42; H7 0.43 -3.55 3.33; C8 0.69 -2.00 1.77; H9 1.43 -1.48 2.38; Ni(s) 0.72 -0.87 -1.55; Si(s) -1.52 0.34 -0.71; Si(s) 1.65 0.78 -0.19; Si(s) -1.71 -3.47 0.01; Ni(s) -3.14 -1.35 -0.16; Si(s) 1.58 -2.43 0.02"}}, "doubts": ["Some of these results are doubtful; see the notes after them."], "notes_on_the_results": {"doubts": ["cyclo[C(C)CCHCHCH]* moves an atom of the slab by 1.61 Å, so it doesn't simply lie on the face as that was cut."]}, "run_times": ["a search for a fragment's poses with the learned potential PET-MAD (99 atoms): 1,190 s on 16 vCPUs (AMD EPYC).", "a search for a step's saddles with the learned potential PET-MAD (99 atoms): 1,104 s on 16 vCPUs (AMD EPYC).", "rev-vdW-DF2 search for a saddle and its ends in our DFT code, with the learned potential PET-MAD choosing the steps (99 atoms): 576 s on 16 vCPUs (AMD EPYC).", "rev-vdW-DF2 relaxation of a slab in our DFT code (90 atoms): 40 s on 16 vCPUs (AMD EPYC).", "rev-vdW-DF2 single point on a slab in our DFT code, with a search for lower electronic states, 3 runs (90 to 99 atoms): 27 to 430 s each on 16 vCPUs (AMD EPYC).", "r²SCAN+rVV10 single point on a slab in our DFT code, with a search for lower electronic states, 2 runs (90 to 99 atoms): 126 to 267 s each on 16 vCPUs (AMD EPYC).", "optB88-vdW single point on a slab in our DFT code, with a search for lower electronic states, 2 runs (90 to 99 atoms): 44 to 74 s each on 16 vCPUs (AMD EPYC).", "RPBE single point on a slab in our DFT code, with a search for lower electronic states, 2 runs (90 to 99 atoms): 29 to 63 s each on 16 vCPUs (AMD EPYC).", "searches for saddles and their ends with a learned potential, and not DFT (99 atoms): 26 s on one shared H100.", "rev-vdW-DF2 force constants of an adsorbate by finite differences in our DFT code, 2 runs (99 atoms): 718 to 772 s each on 16 vCPUs (AMD EPYC)."]}